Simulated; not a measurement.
{"formula": "HfZrO4", "space_group": "P2_1/c", "property": "band gap under pressure", "method": {"name": "r²SCAN, from cells of slightly less and more volume with the shape and atoms relaxed, at 0 K", "program": "dft", "known_error": "In our tests of r²SCAN on nine mostly stiff crystals without moments, the gap's dE/d ln V was on average 1.0 eV from the measured one and its dE/dP 7 meV per GPa, though a soft crystal's error per GPa can be many times that."}, "notes": ["The slopes leave out spin–orbit coupling, which can change them.", "The remaining notes are on the crystal's structure and ground state.", "The gap in r²SCAN is typically 20 to 30% too narrow, by our tests."], "caution": "The crystal's structure or ground state is in some doubt; see the notes after the results.", "values": {"gap_slope_with_pressure_meV_per_GPa": 15.6, "gap_slope_with_log_volume_eV": -3.37, "least_direct_gap_slope_with_log_volume_eV": -3.37, "hydrostatic_bulk_modulus_GPa": 216}, "structure": {"cell": {"a": 5.834, "b": 4.853, "c": 5.833, "beta": 112.55}, "sites": [["Hf", "2a", 0, 0, 0], ["Zr", "2d", 0.5, 0, 0.5], ["O", "4e", 0.151, 0.1963, 0.3452], ["O", "4e", 0.3456, 0.6929, 0.6507]], "relaxed_in": "r²SCAN", "starting_structure": "a calculated one from the Materials Project"}, "ground_state": {"method": "r²SCAN", "program": "dft", "energy_above_hull_meV_per_atom": 52, "band_gap_eV": 4.28, "band_gap_with_spin_orbit_eV": 4.26, "magnetic_order": "none"}, "notes_on_the_results": {"notes": ["With 2% less and more volume (steps of 0.02 in ln V), and the shape and atoms relaxed, the pressure changes by +4.52 and −4.14 GPa, which is a bulk modulus of 216 GPa. Each 1% of volume changes a by 0.34%, b by 0.40% and c by 0.34%, and the angles too.", "The r²SCAN gap changes by +66 meV when squeezed and by −69 meV when stretched, so dE/d ln V is −3.37 eV and dE/dP is 15.6 meV per GPa.", "The gap stays direct, so the least direct gap has nearly the same slope.", "The remaining notes are on the crystal's structure and ground state.", "Another structure of this formula, one from the Materials Project in space group I4_1md, lies 14 meV per atom below the crystal."]}, "run_times": {"this_property": ["r²SCAN relaxation in a fixed cell, 7 runs (12 atoms, 240 k-points): from 13 s (2 steps) to 25 s (3 steps) on 16 vCPUs (AMD EPYC), summing to 2.2 min.", "r²SCAN single point with band energies, 3 runs (12 atoms, 64 k-points, bands at 73 k-points): 15 to 17 s each on 4 vCPUs (AMD EPYC), summing to 47 s.", "Together these used 38 vCPU-minutes."]}}